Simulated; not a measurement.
{"formula": "ZnScRhO4", "space_group": "Imma", "property": "quasiparticle band gap", "method": {"name": "G₀W₀ from r²SCAN, without phonons or spin–orbit coupling, but for the values that name the coupling", "program": "dft", "known_error": "In our tests on nine compounds of Fe, Co, Ni, Ru or Pt without moments, whose gaps are under 3 eV, G₀W₀ from r²SCAN missed the measured gap by 0.25 eV on average, and was usually too wide."}, "notes": ["For the gap with spin–orbit coupling, each band edge is moved as the coupling moves it in r²SCAN.", "Excitons absorb light below this gap: by some tens of meV in a covalent semiconductor, by up to several tenths of an eV in an oxide, and by 1 to 4 eV where molecular ions or separate groups, such as NO₂⁻ or VO₄³⁻, hold them.", "The DFT code gives the quasiparticle levels, and our own scripts extrapolate them in plane waves and k-points and interpolate them onto a denser mesh of k-points.", "Coordinates of k are in the reciprocal axes of the conventional cell."], "caution": "Some of these results are doubtful; see the notes after them.", "structure": {"cell": {"a": 6.128, "b": 6.156, "c": 8.406}, "sites": [["Zn", "4e", 0, 0.25, 0.6168], ["Sc", "4a", 0, 0, 0], ["Rh", "4c", 0.25, 0.25, 0.25], ["O", "8h", 0, 0.0238, 0.2514], ["O", "8i", 0.2301, 0.25, 0.0042]], "relaxed_in": "r²SCAN", "starting_structure": "a calculated one from the Alexandria database"}, "values": {"band_gap_eV": 2.49, "gap_type": "direct", "valence_top_at": "zone-boundary point k = (0, 0, 1)", "conduction_bottom_at": "zone-boundary point k = (0, 0, 1)", "least_direct_gap_eV": 2.49, "numerical_error_eV": 0.07, "quasiparticle_weight_at_valence_top": 0.74, "quasiparticle_weight_at_conduction_bottom": 0.77, "gap_between_the_same_states_in_r²SCAN_eV": 1.16, "gap_between_the_same_states_with_bare_exchange_eV": 11.4, "band_gap_with_spin_orbit_eV": 2.5, "least_direct_gap_with_spin_orbit_eV": 2.5}, "ground_state": {"method": "r²SCAN", "program": "dft", "energy_above_hull_meV_per_atom": 5, "band_gap_eV": 1.16, "magnetic_order": "none"}, "notes_on_the_results": {"notes": ["On 64 k-points, with the screening and the empty bands cut off at 100 eV, G₀W₀'s gap is an unconverged 2.20 eV. Extrapolating the mesh, from 27 and 64 points, changes that by −0.02 eV. Extrapolating the basis, by runs with harder PAW files and cutoffs of up to 260 eV on a coarser mesh, and by a remainder that is fitted to higher cutoffs in small cells, changes it by +0.30 eV. The numerical error is about ±0.07 eV, mostly from the basis.", "G₀W₀ more than doubles r²SCAN's gap, so it depends more than usual on that start. In our tests on 14 such crystals, a start from HSE06 gave 0.1 to 1.3 eV more, with a median of 0.45.", "Spin–orbit coupling changes r²SCAN's gap by under 0.02 eV."]}, "run_times": {"this_property": ["G₀W₀@r²SCAN quasiparticle energies with their ground state, 5 runs (14 atoms): from 12 s (4 k-points, 424 bands, 100 eV screening cutoff) to 53 s (4 k-points, 1,581 bands, 260 eV screening cutoff) on 4 vCPUs (Intel Xeon), summing to 2.4 min.", "G₀W₀@r²SCAN quasiparticle energies with their ground state (14 atoms, 4×4×4 k-mesh, 424 bands, 100 eV screening cutoff): 27 s on 16 vCPUs (Intel Xeon).", "r²SCAN single point with band energies (14 atoms, 4×4×4 k-mesh, bands at 19 k-points): 14 s on 4 vCPUs (Intel Xeon).", "r²SCAN+SOC single point with band energies (14 atoms, 4×4×4 k-mesh, with a search for the band edges over many further k-points): 16 s on 16 vCPUs (Intel Xeon).", "Together these used 22 vCPU-minutes."]}}